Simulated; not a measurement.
{"formula": "K2Eu2BiSb", "space_group": "P4mm", "property": "refractive index and optical absorption", "method": {"name": "r²SCAN+rVV10 by independent particles, moved to HSE06's gap, without excitons, local fields, phonons or spin–orbit coupling", "program": "dft", "known_error": "In our test on PbTe, whose gap spin–orbit coupling nearly closes, this method falsely made it a solar cell of 28% efficiency."}, "notes": ["Spin–orbit coupling, which is left out, may change the gap and this spectrum.", "The onsets share the error of HSE06's gap. In our tests on three rock-salt chalcogenides of divalent europium, HSE06's gap was 1 to 1.5 eV narrower than the measured one, and we have no test on its other compounds.", "The remaining notes are on the crystal's structure and ground state.", "r²SCAN can make the volume of a compound of divalent Eu 5% too small.", "r²SCAN puts europium's filled 4f states too high, so the real gap may be much wider than r²SCAN's.", "With spin–orbit coupling a gap in r²SCAN+rVV10 is usually too narrow, so it needn't be nearer the real one than the gap without.", "r²SCAN+rVV10 can choose the wrong magnetic order, or give one to a crystal that really has none."], "caution": "Some of these results are doubtful; see the notes after them.", "structure": {"cell": {"a": 5.427, "c": 8.508}, "sites": [["K", "1a", 0, 0, 0], ["K", "1b", 0.5, 0.5, 0.2575], ["Eu", "2c", 0.5, 0, 0.6343], ["Bi", "1a", 0, 0, 0.4132], ["Sb", "1b", 0.5, 0.5, 0.8442]], "relaxed_in": "r²SCAN+rVV10", "starting_structure": "a calculated one from the Open Quantum Materials Database"}, "values": {"refractive_index_at_long_wavelengths": 2.54, "electronic_permittivity": 6.47, "refractive_index_at_589_nm": 2.27, "refractive_index_at_589_nm_by_polarisation": {"across c": 2.17, "along c": 2.46}, "birefringence_at_long_wavelengths": 0.22, "birefringence_at_589_nm": 0.292, "abbe_number": null, "onset_of_direct_absorption_at_1_per_μm_eV": 1.47, "onset_above_band_gap_eV": 0.05, "onset_of_direct_absorption_at_10_per_μm_eV": 1.69, "direct_absorption_at_589_nm_per_μm": 8.9, "efficiency_of_an_ideal_solar_cell_0.5_μm_thick_by_direct_absorption_percent": 31.2}, "ground_state": {"method": "r²SCAN+rVV10", "program": "dft", "energy_above_hull_meV_per_atom": 66, "magnetic_order": "ferromagnetic", "kind_of_order_is_decided_in_this_method": false}, "notes_on_the_results": {"notes": ["Spin–orbit coupling takes much of r²SCAN+rVV10's gap, so this spectrum, which lacks it, may be far from the real one.", "Every transition is moved up by 1.25 eV, which makes the least direct gap 1.44 eV, as in HSE06. The band gap in HSE06 is 1.42 eV, and without phonons nothing is absorbed between the two.", "The transition across r²SCAN+rVV10's least direct gap, at M, is weak: its Kane energy 2|p|²/m is 0.04 eV, as a mean over polarisations (0.06 across c and 0.00 along c). That is summed over the 4 transitions within about 0.03 eV of the lowest. The first transition at that point whose mean Kane energy is 1 eV or more lies 1.93 eV higher.", "The polarisations' onsets lie close together: their spread, from where one reaches 1 per μm to where all do, is 0.07 eV.", "Up to 8 eV, the mean ε₂, smoothed by 0.1 eV, has peaks of 4.2 at 1.8 eV and 12 at 4.6 eV.", "Light of 589 nm lies above the direct gap, so the index there is the real part of a complex one, which we haven't tested and which can change fast with the wavelength. The mean index doesn't rise from 656 nm to 486, where it is 2.65 and 2.49, so it has no Abbe number.", "Sunlight (AM1.5G) offers 32.2 mA/cm² above the band gap of 1.42 eV, of which a film 500 nm thick on a mirror, with no reflection at its front, absorbs 30.3. With only the radiative loss of a perfect absorber with that gap, a film's efficiency would be 31.2%. That is as uncertain as the absorption near the edge.", "The shift exceeds the gap that it corrects, so the strength of the absorption near the edge is uncertain. Where that absorption is strong, the index is uncertain too, even at long wavelengths. In a magnet one shift for all transitions is crude, and those within an ion's own shell, which colour many such crystals, are missing. With Bi, spin–orbit coupling could lower the edge by anything from almost nothing to about 1.2 eV, and no value from this spectrum is corrected for that. If p, d or f levels of Bi and Sb form a band edge, spin–orbit coupling mixes them, which can brighten a weak or forbidden transition, though not one that parity forbids. r²SCAN+rVV10 misplaces the f levels of Eu, so the transitions from or to them are unreliable.", "The remaining notes are on the crystal's structure and ground state.", "The magnetic order is undecided, since the lowest states are too close to rank with confidence.", "The gap depends on the order: in r²SCAN+rVV10 and on the same k-points, another state, with opposed spins and no net moment, has a gap that is 0.09 eV wider."]}, "run_times": {"this_property": ["HSE06 single point with band energies (6 atoms, 32 k-points, bands at 2 k-points, spin-polarised): 55 s on 16 vCPUs (Intel Xeon).", "r²SCAN+rVV10 single point with independent-particle optics (6 atoms, 256 k-points, 114 bands, k·p interpolation between the k-points, spin-polarised): 3.2 min on 4 vCPUs (Intel Xeon).", "r²SCAN+rVV10 single point with independent-particle optics (6 atoms, 256 k-points, 1 k-point for the optics, 34 empty bands, spin-polarised): 3.0 min on 4 vCPUs (Intel Xeon).", "Together these used 40 vCPU-minutes."]}}